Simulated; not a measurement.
{"formula": "CoMnP2O7", "space_group": "P1", "property": "surface energy and band edges", "of": {"face": "(1 0 -1)", "terminations": ["half a plane of O, with O at 0.75 Å and Mn at 0.90 Å beneath it as cut", "half a plane of O, with O at 0.44 Å and Co at 0.54 Å beneath it as cut"]}, "method": {"name": "r²SCAN+U (U = 2.3 eV on Co and 1.7 eV on Mn) on a slab", "program": "dft"}, "notes": ["The cut leaves half of one plane on each side, and a face that ends in a whole plane can have very different values.", "The cut breaks 6.0 Co–O (2.11 to 2.16 Å), 6.0 Mn–O (2.14 to 2.46 Å) and 3.0 P–O (1.59 Å) bonds per nm², for the two new faces together.", "The slab's two sides differ, so its energy and stress are their means, and any pair of numbers is in the order of the terminations.", "In the slab's middle, the orbitals that have a U started from the crystal's own filling. Near its faces they went on from a thinner slab's, which had started from that too. The free atoms were slightly shaken. The outer ions' other fillings weren't searched, and one may lie lower.", "The slab is bare and stoichiometric. A learned potential (PET-OMat) chose its cut and starting positions, from which r²SCAN+U relaxed it, with its middle held.", "The remaining notes are on the crystal's structure and ground state.", "In our tests on oxides, the gap in r²SCAN with a U missed measured ones by 0.5 eV on average, and was about as often too wide as too narrow.", "r²SCAN+U can choose the wrong magnetic order, or give one to a crystal that really has none.", "With a U, an order of the d orbitals can distort a crystal far more than it really does."], "caution": "Some of these results are doubtful; see the notes after them.", "structure": {"cell": {"a": 4.523, "b": 5.331, "c": 5.371, "alpha": 104.15, "beta": 97.62, "gamma": 97.77}, "sites": [["Co", "1a", 0, 0, 0], ["Mn", "1a", 0.0083, 0.3798, 0.6178], ["P", "1a", 0.411, 0.9018, 0.5361], ["P", "1a", 0.5932, 0.4679, 0.1055], ["O", "1a", 0.2167, 0.7808, 0.7037], ["O", "1a", 0.2377, 0.0511, 0.3769], ["O", "1a", 0.2931, 0.315, 0.9415], ["O", "1a", 0.4991, 0.6512, 0.3523], ["O", "1a", 0.7135, 0.0638, 0.6866], ["O", "1a", 0.7689, 0.6305, 0.96], ["O", "1a", 0.7861, 0.2983, 0.2243]], "relaxed_in": "r²SCAN+U (U = 2.3 eV on Co and 1.7 eV on Mn)", "starting_structure": "a calculated one from the Open Quantum Materials Database", "slab": {"atoms": 132, "thickness_A": 22.0, "surface_cell": {"a": 5.33, "b": 12.6, "gamma": 83.2}}}, "values": {"mean_surface_energy_J_per_m2": null, "ionisation_energy_eV": null, "electron_affinity_eV": null}, "ground_state": {"method": "r²SCAN+U", "program": "dft", "energy_above_hull_meV_per_atom": 2, "magnetic_order": "antiferromagnetic"}, "notes_on_the_results": {"notes": ["The slab, or the cell that it's set against, may not have kept the crystal's state of spins and orbitals. More than 3.5 Å below the face, neighbouring atoms move 0.5 Å against each other as the slab relaxes, so it may no longer be a piece of this crystal. So its figures are unreliable, and none is given as a value.", "The remaining notes are on the crystal's structure and ground state.", "The crystal's structure is within 0.1 Å of space group C2.", "The crystal's relaxation began in space group C2 with 11 atoms in the primitive cell, and didn't keep that symmetry."], "on_the_method": {"known_error": "None applies, since it gives no value."}}, "run_times": {"this_property": ["The learned potential PET-OMat, first guess at the structure, which DFT may not use (22 atoms): 9 s on 4 vCPUs (Intel Xeon).", "The learned potential PET-OMat, screening and relaxations of candidate slabs, 7 runs: from 2.7 min (at most 96 atoms, 1 face) to 9.5 min (at most 96 atoms, 13 faces) on 16 vCPUs, summing to 30 min.", "r²SCAN+U single point, 22 runs (spin-polarised): from 14 s (22 atoms, 48 k-points) to 29 min (110 atoms, 48 k-points, cell with vacuum) on 16 vCPUs (AMD EPYC), summing to 1.7 h.", "r²SCAN+U single point (132 atoms, 55 k-points, spin-polarised, cell with vacuum): 50 min on 32 vCPUs (AMD EPYC).", "r²SCAN+U relaxation in a fixed cell, 7 runs (spin-polarised): from 34 s (22 atoms, 48 k-points, 6 steps) to 14 min (132 atoms, 8 k-points, cell with vacuum, 10 steps) on 16 vCPUs (AMD EPYC), summing to 36 min.", "r²SCAN+U single point with band energies, 2 runs (spin-polarised): 12 s (22 atoms, 36 k-points, bands at 1 k-point) and 9.2 min (132 atoms, 8 k-points, bands at 22 k-points, cell with vacuum) on 16 vCPUs (AMD EPYC).", "r²SCAN+U single point with band energies (22 atoms, 24 k-points, bands at 1 k-point, spin-polarised): 22 s on 4 vCPUs (AMD EPYC).", "HSE06 single point with band energies (22 atoms, 24 k-points, bands at 2 k-points, spin-polarised): 60 s on 16 vCPUs (AMD EPYC).", "Together these used 74 vCPU-hours.", "These runs were for 8 cuts of its faces together."]}}